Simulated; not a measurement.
{"formula": "ZrO2", "space_group": "P4_2/nmc", "property": "band gap", "method": {"name": "HSE06, without phonons or spin–orbit coupling, but for the values that name the coupling", "program": "dft"}, "structure": {"origin_choice": 2, "cell": {"a": 3.601, "c": 5.228}, "sites": [["Zr", "2a", 0.75, 0.25, 0.75], ["O", "4d", 0.25, 0.25, 0.0532]], "relaxed_in": "r²SCAN", "starting_structure": "a calculated one from the Materials Project"}, "values": {"band_gap_eV": 5.71, "gap_type": "indirect", "valence_top_at": "Z", "conduction_bottom_at": "Γ", "least_direct_gap_eV": 5.8, "least_direct_gap_at": "Γ", "band_gap_with_spin_orbit_eV": 5.71}, "measured": ["Measured: band gap 5.8 eV (tetragonal).", "Measured on ZrO2 (tetragonal, P42/nmc): smallest direct gap 5.87 eV (film, nanostructure, 5 nm layers in Al2O3 nanolaminate, Al2O3 absorption subtracted, optical transmission and reflection)."], "ground_state": {"method": "r²SCAN", "program": "dft", "energy_above_hull_meV_per_atom": 27, "band_gap_eV": 4.6, "magnetic_order": "none"}, "notes_on_the_results": {"notes": ["Spin–orbit coupling doesn't change the gap in r²SCAN on this structure, and so is taken not to change HSE06's.", "The remaining notes are on the crystal's structure and ground state.", "The crystal lies 27 meV per atom above another structure of this formula, a measured one (COD 2300296) in space group P2_1/c."], "on_the_method": {"known_error": "In our tests on crystals other than halides to which it gave 4 to 6 eV, HSE06 missed 14 measured band gaps by 0.4 eV on average, nearly always too narrow, and 28 edges of absorption by as much, either way."}}, "run_times": {"this_property": ["HSE06 single point with band energies (6 atoms, 72 k-points, bands at 3 k-points): 23 s on 16 vCPUs (Intel Xeon).", "r²SCAN+SOC single point with band energies (6 atoms, 150 k-points, with a search for the band edges): 30 s on 16 vCPUs (Intel Xeon).", "Together these used 14 vCPU-minutes.", "Of these, the runs added for a study of the band edges with spin–orbit coupling used 8.0 vCPU-minutes."]}}